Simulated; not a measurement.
{"formula": "RbMoO3(IO3)", "space_group": "Pna2_1", "property": "point defect", "of": {"defect": "Ta on Mo's site"}, "method": {"name": "r²SCAN supercell at one k-point, searched from several starting structures in PBEsol, relaxed in VASP, given its energies by single points in our DFT code, corrected for its size, and set against HSE06's band edges", "program": "VASP 6.6.1 for the supercells' structures, with our DFT code for their energies, our DFT code for the band edges and the permittivity, and pydefect 0.10.1 for the correction", "known_error": "Twenty-four acceptors' levels were 0.26 eV from measured ones on average, and mostly too deep, and localised holes were up to 0.8 eV too deep; formation energies were 0.5 eV off for Schottky and Frenkel pairs, nearly all in halides, and a like calculation of neutral oxygen vacancies was 0.8 eV off. All those tests but the oxygen vacancies' had VASP's energies for the supercells, and not our DFT code's. The cells weren't relaxed again in our DFT code, which would usually change the energies only slightly. A capture's relaxation and emission peak are more sensitive to that."}, "notes": ["Charges from +1 to −1 were calculated, in a supercell of 72 atoms whose images lie 10.7 Å apart. There, at one mean-value k-point, away from Γ, VASP relaxed nine defect structures with PBEsol, and then, with r²SCAN, the best at each charge that the defect held. A relaxation stops, often at its first step in the second functional, once it is predicted to gain under 4 meV more in the first or 8 meV in the second, and that gain is counted. One that runs out of steps may have up to 50 meV left. The size correction (after Kumagai and Oba) uses a static permittivity of 9 to 22 by axis.", "Where Ta has a partly filled d or f shell, its levels are less sure, since r²SCAN misplaces such a shell.", "Spin–orbit coupling is left out, though it is strong in the 5d shell of Ta, so any level or spin that involves that shell is less sure.", "The remaining notes are on the crystal's structure and ground state.", "The gap in r²SCAN is typically 20 to 30% too narrow, by our tests."], "caution": "Some of these results are doubtful; see the notes after them.", "structure": {"cell": {"a": 7.744, "b": 10.315, "c": 7.38}, "sites": [["Rb", "4a", 0.0198, 0.1193, 0], ["Mo", "4a", 0.0073, 0.4697, 0.2326], ["I", "4a", 0.2219, 0.7407, 0.0678], ["O", "4a", 0.0611, 0.5183, 0.9744], ["O", "4a", 0.0717, 0.1556, 0.5623], ["O", "4a", 0.1319, 0.6516, 0.6687], ["O", "4a", 0.1359, 0.6596, 0.2705], ["O", "4a", 0.2016, 0.3916, 0.2653], ["O", "4a", 0.2193, 0.39, 0.684]], "relaxed_in": "r²SCAN", "starting_structure": "a measured one from the Crystallography Open Database"}, "values": {"host_band_gap_eV": 3.76, "stable_charges": [1, 0, -1], "transition_levels": [{"charges": "+1/0", "above_valence_band_eV": null, "below_conduction_band_eV": null}, {"charges": "0/-1", "above_valence_band_eV": 1.46, "below_conduction_band_eV": 2.3, "kind": "hole localised at the defect"}], "formation_energy_with_fermi_level_at_valence_band_top_eV": {"+1": null, "0": 1.41, "-1": 2.87}, "formation_energy_with_fermi_level_in_mid_gap_eV": 0.99, "growth_for_these_energies": {"chemical_potentials_from_elements_at_0_K_eV": {"Ta": -10.89, "Mo": -8.38}, "in_equilibrium_with": ["I₂ gas at 1000 K and 1 bar", "solid Rb₂Mo₃O₁₀ from the Materials Project", "solid RbIO₃ from the Materials Project", "solid RbTaMoO₆ from our own calculations"]}, "unpaired_electrons": {"+1": null, "0": 1, "-1": 0}, "capture_of_a_carrier": {"charge_before": 0, "captures": "electron", "zero_phonon_line_eV": 2.3, "relaxation_energy_eV": 1.18, "mean_phonon_energy_meV": 52, "huang_rhys_factor": 22.6, "classical_barrier_to_nonradiative_capture_eV": 0.26, "emission_peak_if_radiative_eV": 1.12, "emission_width_at_300_K_eV": 0.67}}, "ground_state": {"method": "r²SCAN", "program": "our DFT code", "energy_above_hull_meV_per_atom": 0, "magnetic_order": "none"}, "notes_on_the_results": {"notes": ["Aligned by the mean electrostatic potential, HSE06's valence-band top lies 0.61 eV below r²SCAN's, and its conduction-band bottom 0.32 eV above r²SCAN's, whose gap is 2.83 eV with the supercell's settings. These values leave out spin–orbit coupling, which hardly changes the ground state's gap. Unless it is said below, a deep level stays put while those edges move, so its depth changes by that edge's shift.", "The formation energies and levels are from single points in our DFT code with r²SCAN, at the same k-point, on the structures that VASP relaxed: the perfect cell's and the defect's at charges of +1, 0 and −1, and also as the trapped hole distorts it. The elements' energies are our DFT code's too, as the chemical potentials are. The structures, the spins, the orbitals that decide which states count and the relaxation that follows a capture are VASP's. So are r²SCAN's own gap and band edges above, and the energy by which the perfect crystal traps a carrier, which therefore compares only roughly with the energies here.", "The level (+1/0) isn't settled, since if the localised hole comes out too deep, it comes out too near the valence band. At the level (0/−1) the hole is localised on a pair of O that were 2.86 Å apart. Its energy is taken from the orbital that it empties, in the distorted cell with that orbital filled, since r²SCAN would spread it out, and moves with the valence-band top from r²SCAN to HSE06.", "At a charge of −1, it has 4 O at 1.78 to 2.05 Å, where Mo had 4 O at 1.72 to 2.01 Å. At a charge of +1, it has 5 O at 1.77 to 2.15 Å, where Mo had 5 O at 1.72 to 2.30 Å, and 3 O atoms have moved 0.7 to 0.9 Å off their sites. At a charge of 0 the defect has the localised hole. It is shared by two O, which close from 2.86 to 2.60 Å and hold 61% and 32% of its orbital.", "By these energies the crystal can't form from I₂ and O₂ at 1000 K and 1 bar (−1.06 eV for I and −1.10 eV for O), so the growth that needs the least of those gases is taken, whether or not it is the best.", "At a charge of 0 the defect can capture an electron from the conduction-band bottom, which frees 2.30 eV. The atoms then move, by 4.4 amu^½ Å in mass-weighted distance, and give 1.18 eV to phonons, so the emission peaks at 1.12 eV. Of that relaxation, 0.37 eV is the correction for the cell's size, mostly for the ions' polarisation beyond it. The motion and its forces are only those within the cell. By the forces that set off that motion, the phonons' mean energy is 52 meV, and so the Huang–Rhys factor is 23. That makes the band 0.59 eV wide at half its height in the cold, and 0.67 eV at 300 K. The two states' parabolas cross 0.26 eV up, which is the classical barrier to capture without light. Any error in HSE06's gap passes into these energies. Stiff modes rule the phonons' mean energy, so the Huang–Rhys factor is a lower bound. This isn't the light of a transition within Ta's own d or f shells, which wasn't calculated. The electron is taken from its band's edge, though by this method it first traps itself in this crystal, by 0.61 eV, which would lower the zero-phonon line by as much. In our tests in GaN, this method's emission peaks were 0.15 to 0.9 eV too low.", "By this method a hole also traps itself in the perfect crystal, by 0.64 eV, so no more than the rest of its depth binds it to the defect.", "With the Fermi level less than 0.89 eV below the conduction-band bottom its energy is below zero, so it would form until it had pushed the Fermi level back.", "The charge 0 is stable by only 0.19 eV, which is within this method's error, so it may not be stable at all. This Ta has no valence electron left to give once the defect's charge is −1, so at +1 the further holes are on the host's atoms. Only the nearest neighbours are listed, so longer bonds may be left out. In such a compound of Mo, HSE06's gap may be too wide as well as too narrow, and the levels' depths err with it. The edges' error also passes into the formation energies of charged states, and of those with a shallow or localised carrier.", "With two or more holes, this defect may have a lower structure than the search found, since two O atoms can then bond, and not every pair was tried. So the values that this is likeliest to change aren't given, and the others are for the structures that were found."]}, "run_times": {"this_property": ["Our DFT code, r²SCAN single point (36 atoms, 3×3×3 k-mesh): 49 s on 4 vCPUs (Intel Xeon).", "Our DFT code, HSE06 single point with band energies (36 atoms, 3×3×3 k-mesh, bands at 2 k-points): 3.5 min on 32 vCPUs (Intel Xeon).", "Our DFT code, r²SCAN single point with band energies (36 atoms, 32 k-points, bands at 4 k-points): 21 s on 16 vCPUs (Intel Xeon).", "Our DFT code, r²SCAN DFPT Γ-point phonons, permittivity and Born charges with their ground state (36 atoms, 36 k-points, further k-points of its own for the field's response): 7.3 min on 16 vCPUs (Intel Xeon).", "pydefect, finite-size charge corrections, 17 runs: 2 to 5 s each on 4 vCPUs, summing to 39 s.", "Our DFT code, r²SCAN single point, 5 runs (72 atoms, 1 k-point): from 22 s to 1.7 min (charged cell) on 4 vCPUs (Intel Xeon), summing to 4.8 min.", "Our DFT code, r²SCAN single point with band energies (36 atoms, 32 k-points, bands at 12 k-points): 2.7 min on 4 vCPUs (Intel Xeon).", "Its runs, timed or not, include those on the perfect crystal, and any on an element, but not those behind its hull of competing phases."]}}